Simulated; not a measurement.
{"formula": "SrLa2PtO5", "space_group": "P4/mbm", "property": "infrared spectrum", "method": {"name": "r²SCAN, from the harmonic vibrations at Γ and the Born charges", "program": "dft", "known_error": "In our tests of r²SCAN on 200 measured infrared and Raman lines of 41 crystals, half of the frequencies were within 1.6% and nine in ten within 7%, soft ones worst, but no intensity was compared with a measurement."}, "notes": ["By symmetry, the optical modes are 3A1g + 2B1g + 3B2g + 4Eg, seen in Raman spectra alone; 5A2u + 10Eu, seen in infrared spectra alone; and 3A1u + 2A2g + 4B1u + B2u, seen in neither.", "Only a few kinds of bond are examined in naming a mode's motion, so it may also stretch others.", "The lines are at their harmonic, transverse frequencies, and a negative one is imaginary. Stability away from Γ wasn't calculated. Intensities are areas, averaged over directions and for a mole of the formula as it's written. A relative one has the largest as 100, and is null where symmetry forbids the line. Brackets give the direction of the field that is absorbed. Only the main shares of the kinetic energy are given.", "The values leave out spin–orbit coupling.", "The remaining notes are on the crystal's structure and ground state.", "In our tests on compounds of Rh, Ir, Pd, Pt or Au with oxygen or a halogen, the gap in r²SCAN was typically 30 to 50% narrower than HSE06's, which may itself be too wide.", "With spin–orbit coupling a gap in r²SCAN is usually too narrow, so it needn't be nearer the real one than the gap without."], "caution": "Some of these results are doubtful; see the notes after them.", "structure": {"cell": {"a": 6.852, "c": 5.877}, "sites": [["Sr", "2a", 0, 0, 0], ["La", "4h", 0.1739, 0.6739, 0.5], ["Pt", "2d", 0, 0.5, 0], ["O", "2b", 0, 0, 0.5], ["O", "8k", 0.3545, 0.8545, 0.242]], "relaxed_in": "r²SCAN", "starting_structure": "a calculated one from the Alexandria database"}, "values": {"infrared_active_lines": 15, "strongest_line_cm-1": null, "as_calculated_for_the_unstable_structure": {"strongest_line_cm-1": 579, "its_intensity_km_per_mol": 1758, "total_intensity_km_per_mol": 7581, "highest_polar_longitudinal_frequency_cm-1": 694, "lines": [{"frequency_cm-1": -58, "symmetry": "A1u", "relative_intensity": null, "raman_active": false, "kinetic_energy": "O 67%, Sr 33%"}, {"frequency_cm-1": -39, "symmetry": "A2u (∥ c)", "relative_intensity": 17, "raman_active": false, "kinetic_energy": "Sr 74%, O 18%"}, {"frequency_cm-1": 43, "symmetry": "Eu (⊥ c)", "relative_intensity": 27, "raman_active": false, "kinetic_energy": "Sr 74%"}, {"frequency_cm-1": 62, "symmetry": "Eu (⊥ c)", "relative_intensity": 1, "raman_active": false, "kinetic_energy": "Sr 96%"}, {"frequency_cm-1": 65, "symmetry": "A1u", "relative_intensity": null, "raman_active": false, "kinetic_energy": "Sr 63%, O 37%"}, {"frequency_cm-1": 74, "symmetry": "B1g", "relative_intensity": null, "raman_active": true, "kinetic_energy": "La 99%"}, {"frequency_cm-1": 97, "symmetry": "Eu (⊥ c)", "relative_intensity": 7, "raman_active": false, "kinetic_energy": "Pt 61%, La 26%", "motion": "shifts PtO₄ groups"}, {"frequency_cm-1": 106, "symmetry": "B1u", "relative_intensity": null, "raman_active": false, "kinetic_energy": "La 90%"}, {"frequency_cm-1": 113, "symmetry": "Eg", "relative_intensity": null, "raman_active": true, "kinetic_energy": "La 77%, O 23%"}, {"frequency_cm-1": 129, "symmetry": "Eu (⊥ c)", "relative_intensity": 21, "raman_active": false, "kinetic_energy": "Pt 53%, La 38%", "motion": "shifts PtO₄ groups"}, {"frequency_cm-1": 133, "symmetry": "B1u", "relative_intensity": null, "raman_active": false, "kinetic_energy": "Pt 77%", "motion": "shifts PtO₄ groups"}, {"frequency_cm-1": 154, "symmetry": "A2g", "relative_intensity": null, "raman_active": false, "kinetic_energy": "La 65%, O 35%"}, {"frequency_cm-1": 157, "symmetry": "A1g", "relative_intensity": null, "raman_active": true, "kinetic_energy": "La 100%"}, {"frequency_cm-1": 159, "symmetry": "Eg", "relative_intensity": null, "raman_active": true, "kinetic_energy": "O 78%, La 22%", "motion": "turns PtO₄ groups"}, {"frequency_cm-1": 166, "symmetry": "A2u (∥ c)", "relative_intensity": 5, "raman_active": false, "kinetic_energy": "Pt 39%, O 34%, La 26%"}, {"frequency_cm-1": 176, "symmetry": "B1g", "relative_intensity": null, "raman_active": true, "kinetic_energy": "O 99%", "motion": "turns PtO₄ groups"}, {"frequency_cm-1": 179, "symmetry": "Eu (⊥ c)", "relative_intensity": 0, "raman_active": false, "kinetic_energy": "La 71%"}, {"frequency_cm-1": 194, "symmetry": "Eg", "relative_intensity": null, "raman_active": true, "kinetic_energy": "O 99%", "motion": "turns PtO₄ groups"}, {"frequency_cm-1": 205, "symmetry": "Eu (⊥ c)", "relative_intensity": 76, "raman_active": false, "kinetic_energy": "O 71%", "motion": "bends PtO₄ groups"}, {"frequency_cm-1": 232, "symmetry": "B2u", "relative_intensity": null, "raman_active": false, "kinetic_energy": "O 100%", "motion": "bends PtO₄ groups"}, {"frequency_cm-1": 237, "symmetry": "A2u (∥ c)", "relative_intensity": 14, "raman_active": false, "kinetic_energy": "O 58%, La 26%"}, {"frequency_cm-1": 237, "symmetry": "B2g", "relative_intensity": null, "raman_active": true, "kinetic_energy": "La 98%"}, {"frequency_cm-1": 262, "symmetry": "A2g", "relative_intensity": null, "raman_active": false, "kinetic_energy": "O 65%, La 35%", "motion": "turns PtO₄ groups"}, {"frequency_cm-1": 295, "symmetry": "B1u", "relative_intensity": null, "raman_active": false, "kinetic_energy": "O 94%", "motion": "bends PtO₄ groups"}, {"frequency_cm-1": 310, "symmetry": "A2u (∥ c)", "relative_intensity": 28, "raman_active": false, "kinetic_energy": "O 86%", "motion": "bends PtO₄ groups"}, {"frequency_cm-1": 311, "symmetry": "Eu (⊥ c)", "relative_intensity": 48, "raman_active": false, "kinetic_energy": "O 96%", "motion": "stretches La–O"}, {"frequency_cm-1": 325, "symmetry": "A1g", "relative_intensity": null, "raman_active": true, "kinetic_energy": "O 100%", "motion": "bends PtO₄ groups"}, {"frequency_cm-1": 334, "symmetry": "A1u", "relative_intensity": null, "raman_active": false, "kinetic_energy": "O 97%", "motion": "bends PtO₄ groups"}, {"frequency_cm-1": 336, "symmetry": "Eu (⊥ c)", "relative_intensity": 8, "raman_active": false, "kinetic_energy": "O 90%", "motion": "bends PtO₄ groups"}, {"frequency_cm-1": 341, "symmetry": "B2g", "relative_intensity": null, "raman_active": true, "kinetic_energy": "O 99%", "motion": "bends PtO₄ groups"}, {"frequency_cm-1": 400, "symmetry": "Eu (⊥ c)", "relative_intensity": 1, "raman_active": false, "kinetic_energy": "O 98%", "motion": "stretches La–O"}, {"frequency_cm-1": 573, "symmetry": "B1u", "relative_intensity": null, "raman_active": false, "kinetic_energy": "O 90%", "motion": "stretches Pt–O antisymmetrically"}, {"frequency_cm-1": 579, "symmetry": "A2u (∥ c)", "relative_intensity": 100, "raman_active": false, "kinetic_energy": "O 92%", "motion": "stretches Pt–O antisymmetrically"}, {"frequency_cm-1": 638, "symmetry": "Eu (⊥ c)", "relative_intensity": 78, "raman_active": false, "kinetic_energy": "O 94%", "motion": "stretches Pt–O antisymmetrically"}, {"frequency_cm-1": 656, "symmetry": "Eg", "relative_intensity": null, "raman_active": true, "kinetic_energy": "O 100%", "motion": "stretches Pt–O antisymmetrically"}, {"frequency_cm-1": 703, "symmetry": "A1g", "relative_intensity": null, "raman_active": true, "kinetic_energy": "O 100%", "motion": "stretches Pt–O symmetrically"}, {"frequency_cm-1": 714, "symmetry": "B2g", "relative_intensity": null, "raman_active": true, "kinetic_energy": "O 99%", "motion": "stretches Pt–O symmetrically"}]}}, "ground_state": {"method": "r²SCAN", "program": "dft", "energy_above_hull_meV_per_atom": 41, "magnetic_order": "none"}, "notes_on_the_results": {"notes": ["No line or strength counts as a value, since the structure is unstable.", "The Born charges, as means over directions and each element's atoms, are 2.72 for Sr, 4.46 for La, 0.76 for Pt and −2.48 for O. A line's dipole needn't follow from the mean Born charges, since their principal values run from −1.24 to 1.90 for Pt and from −3.79 to −1.62 for O.", "An imaginary frequency means that in r²SCAN the crystal would distort along that vibration. Moving the atoms along the vibration at 58i cm⁻¹ would lower the space group to P42_12."]}, "run_times": {"this_property": ["r²SCAN DFPT Γ-point phonons, permittivity and Born charges with their ground state (18 atoms, 36 k-points, further k-points of its own for the field's response): 37 s on 16 vCPUs (AMD EPYC)."]}}